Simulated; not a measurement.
{"material": "amorphous Si₅₀Al₂₄B₁₇Mg₉ oxide", "family": "silicate glasses and oxynitrides", "design": {"base": "Si", "second": "Al", "second_percent": 24, "third": "B", "third_percent": 17, "fourth": "Mg", "fourth_percent": 9, "nitrogen": 0}, "nominal_atomic_percent": {"Al": 8.87, "B": 6.28, "Mg": 3.33, "O": 63.03, "Si": 18.48}, "method": "One cell of this glass, which learned potentials quenched from the melt and DFT then relaxed. One cell's values scatter about the glass's. Springs kept the hot anions from pairing. So fast a quench leaves more disorder than a real glass has, and the composition may really crystallise or unmix. VASP then calculated the cells in r²SCAN+rVV10 at one k-point, without spin. A cell counts as relaxed if no force is over 0.15 eV/Å. A learned potential proposes how the ions follow a strain or a field, and directions in which it slides are pinned. That can leave one cell's modulus a fifth too high. The moduli are Voigt's averages, an upper bound. Neighbours are counted within 1.32 times the cation's usual distance to its three nearest anions, and their means are over the cations. The mean bond length averages each kind of bond's median. The formation energy is from the elements' crystals and molecules, whose runs had their own cutoff and k-meshes, with no correction. The electrons' responses are plain r²SCAN's. The spectrum is of independent electrons on a finer mesh, with the empty bands raised by HSE06's shift. Tauc's line is fitted where α is 30,000 to 200,000 per cm, and no gap is given where it ends well below the cells' lowest transitions. The index is at 633 nm, from ε∞ in a finite field, with that spectrum's dispersion.", "check_against_measurements": {"summary": "Against measurements on dense films and bulk glasses of oxides and oxynitrides, this method's mean error, and its root-mean-square error in a change, were: density 1% low and 5% (45 cases); Young's modulus 18% low and 21% (29 cases); index 1% high and 3% (34 cases); dielectric constant κ 3% low and 37% (76 cases); Tauc gap 13% low and 23% (31 cases, and 1 with no value). Over amorphous materials of all sorts, they were 1% high and 2% for 50 bond lengths, and 1% high and 13% for 53 coordination numbers. No formation energy or thermal conductivity was compared.", "properties": {"density": {"bar": "met", "least_change_taken_as_resolved": "12%"}, "Young's modulus": {"bar": "missed, with an error in a change of 21% (23% among films), against a bar of 11% and 64% for predicting no change", "least_change_taken_as_resolved": "26%"}, "refractive index": {"bar": "missed, with an error in a change of 4.1% among films, against a bar of 3.5% and 19% for predicting no change", "least_change_taken_as_resolved": "7%"}, "dielectric constant κ": {"bar": "missed, with an error in a change of 37% (45% among films), against a bar of 15% and 90% for predicting no change", "least_change_taken_as_resolved": "57%"}, "Tauc gap": {"bar": "missed, with an error in a change of 23%, against a bar of 9% and 39% for predicting no change", "least_change_taken_as_resolved": "26%"}, "mean bond length": {"bar": "missed, with an error in a change of 2.7% among films, against a bar of 2% and 22% for predicting no change", "least_change_taken_as_resolved": "4%"}, "mean coordination number": {"bar": "missed, with an error in a change of 13% (15% among films), against a bar of 10% and 69% for predicting no change", "least_change_taken_as_resolved": "17%"}}}, "atoms_in_the_cell": {"Al": 9, "B": 7, "Mg": 3, "O": 65, "Si": 19}, "density_g_per_cm3": 2.435, "youngs_modulus_gpa": 78.06, "mean_coordination": 3.974, "mean_bond_length_angstrom": 1.673, "formation_energy_ev_per_atom": -2.916, "static_dielectric_constant": 5.035, "refractive_index": 1.528, "tauc_gap_ev": 6.829, "bulk_modulus_gpa": 49.372, "shear_modulus_gpa": 31.565, "electronic_dielectric_constant": 2.305, "hse06_gap_between_levels_at_gamma_ev": 5.451, "failures": [], "structure_from_the_learned_potential": {"cubic_cell_side_angstrom": 11.043, "positions_angstrom": {"Al": [[3.514, 1.98, 3.152], [1.377, 4.611, 8.375], [8.2, 10.314, 8.15], [8.668, 1.06, 0.013], [6.638, 8.899, 4.001], [5.524, 1.916, 7.625], [2.406, 8.758, 1.948], [8.156, 1.199, 5.563], [9.684, 5.674, 2.416]], "B": [[9.217, 3.107, 1.992], [9.924, 8.272, 9.504], [9.855, 3.102, 4.614], [3.021, 10.504, 4.021], [10.831, 3.063, 10.212], [10.97, 8.137, 6.044], [2.142, 10.309, 10.732]], "Mg": [[6.926, 0.893, 2.445], [3.218, 1.886, 6.041], [9.632, 5.446, 10.503]], "O": [[3.942, 4.313, 2.44], [7.831, 6.102, 10.208], [1.18, 7.851, 2.663], [7.865, 2.865, 7.877], [10.511, 8.62, 10.697], [6.197, 7.221, 4.018], [10.183, 6.931, 9.085], [1.79, 3.166, 7.31], [5.309, 2.135, 2.836], [6.602, 10.033, 7.585], [6.431, 9.8, 2.451], [5.272, 9.472, 11.016], [5.055, 4.736, 9.652], [0.052, 4.266, 9.609], [8.925, 0.558, 7.022], [1.208, 0.908, 6.26], [8.405, 9.098, 4.278], [8.482, 2.073, 1.517], [0.538, 5.623, 7.269], [10.152, 0.161, 0.082], [6.742, 4.663, 6.292], [0.692, 2.507, 11.041], [10.671, 10.757, 4.482], [3.466, 7.831, 0.969], [4.446, 0.525, 7.086], [2.24, 0.569, 10.451], [2.854, 9.397, 10.048], [5.726, 3.357, 0.633], [4.491, 7.354, 9.569], [9.922, 9.81, 2.197], [2.522, 1.77, 1.775], [2.461, 5.935, 4.035], [9.078, 5.127, 7.332], [11.032, 2.996, 5.262], [9.552, 4.222, 1.305], [8.349, 0.565, 3.923], [7.211, 0.164, 0.596], [4.624, 5.025, 4.923], [9.682, 3.059, 3.313], [6.742, 6.628, 1.587], [0.712, 7.556, 5.131], [2.642, 5.479, 9.092], [0.057, 5.587, 3.344], [7.706, 8.629, 0.286], [9.376, 6.739, 1.068], [5.654, 9.871, 5.112], [3.316, 2.938, 10.571], [9.189, 9.082, 8.749], [8.259, 0.669, 9.292], [8.668, 3.018, 5.477], [8.448, 5.906, 3.583], [3.466, 0.717, 4.359], [10.473, 2.29, 7.775], [4.654, 3.209, 6.814], [6.466, 4.522, 3.004], [6.511, 1.197, 6.156], [2.903, 3.156, 4.388], [3.292, 9.948, 2.844], [1.322, 9.87, 0.819], [0.227, 9.387, 6.57], [9.546, 2.491, 10.001], [2.158, 9.916, 4.92], [4.642, 5.88, 7.391], [9.867, 7.506, 6.538], [5.528, 2.154, 9.315]], "Si": [[5.424, 3.655, 2.176], [4.894, 3.271, 10.277], [9.046, 1.815, 8.403], [10.633, 9.846, 0.716], [1.067, 6.723, 3.783], [3.393, 4.662, 3.964], [10.181, 6.302, 7.542], [6.933, 6.111, 3.128], [5.126, 4.727, 6.397], [6.626, 9.704, 0.823], [2.215, 1.978, 0.229], [4.058, 8.446, 10.666], [5.711, 10.723, 6.44], [9.347, 10.228, 3.673], [8.101, 4.034, 6.765], [7.847, 7.0, 0.461], [4.172, 5.893, 8.957], [0.812, 10.494, 5.558], [0.556, 2.371, 6.654]]}}, "structure_relaxed_by_dft": {"cubic_cell_side_angstrom": 11.025, "positions_angstrom": {"Al": [[3.51, 1.958, 3.156], [1.378, 4.615, 8.353], [8.196, 10.287, 8.126], [8.654, 1.058, 0.004], [6.626, 8.887, 4.003], [5.529, 1.911, 7.619], [2.396, 8.733, 1.941], [8.141, 1.201, 5.55], [9.673, 5.664, 2.407]], "B": [[9.212, 3.099, 1.979], [9.918, 8.257, 9.493], [9.847, 3.109, 4.6], [3.03, 10.468, 4.032], [10.812, 3.061, 10.198], [10.925, 8.125, 6.037], [2.137, 10.303, 10.7]], "Mg": [[6.921, 0.905, 2.434], [3.225, 1.886, 6.041], [9.621, 5.434, 10.485]], "O": [[3.934, 4.326, 2.43], [7.822, 6.093, 10.182], [1.159, 7.825, 2.639], [7.824, 2.846, 7.852], [10.503, 8.607, 10.688], [6.19, 7.206, 4.027], [10.183, 6.914, 9.077], [1.794, 3.167, 7.306], [5.298, 2.132, 2.83], [6.598, 10.01, 7.565], [6.435, 9.786, 2.452], [5.241, 9.469, 11.016], [5.049, 4.732, 9.625], [0.053, 4.259, 9.581], [8.918, 0.55, 6.997], [1.208, 0.91, 6.251], [8.391, 9.087, 4.291], [8.468, 2.071, 1.504], [0.54, 5.617, 7.235], [10.142, 0.167, 0.09], [6.739, 4.678, 6.269], [0.687, 2.516, 0.014], [10.662, 10.739, 4.48], [3.44, 7.804, 0.948], [4.437, 0.528, 7.084], [2.221, 0.58, 10.416], [2.846, 9.388, 10.014], [5.721, 3.367, 0.634], [4.498, 7.352, 9.541], [9.908, 9.785, 2.199], [2.526, 1.751, 1.773], [2.451, 5.937, 4.042], [9.065, 5.098, 7.362], [11.022, 3.009, 5.252], [9.55, 4.219, 1.288], [8.341, 0.571, 3.911], [7.194, 0.172, 0.585], [4.611, 5.009, 4.906], [9.661, 3.053, 3.303], [6.734, 6.607, 1.592], [0.674, 7.555, 5.107], [2.633, 5.493, 9.075], [0.061, 5.554, 3.338], [7.68, 8.616, 0.285], [9.358, 6.733, 1.069], [5.63, 9.854, 5.094], [3.31, 2.942, 10.556], [9.18, 9.064, 8.741], [8.246, 0.657, 9.27], [8.657, 3.021, 5.468], [8.447, 5.885, 3.586], [3.474, 0.705, 4.368], [10.445, 2.298, 7.749], [4.66, 3.207, 6.813], [6.464, 4.505, 3.015], [6.499, 1.192, 6.141], [2.892, 3.146, 4.379], [3.29, 9.904, 2.85], [1.33, 9.861, 0.818], [0.214, 9.37, 6.578], [9.526, 2.485, 9.977], [2.164, 9.885, 4.938], [4.629, 5.879, 7.366], [9.822, 7.483, 6.529], [5.526, 2.141, 9.312]], "Si": [[5.412, 3.657, 2.177], [4.89, 3.268, 10.26], [9.025, 1.812, 8.385], [10.626, 9.834, 0.723], [1.052, 6.711, 3.776], [3.374, 4.656, 3.954], [10.16, 6.285, 7.534], [6.926, 6.094, 3.137], [5.122, 4.722, 6.379], [6.606, 9.696, 0.821], [2.208, 1.98, 0.232], [4.044, 8.434, 10.638], [5.69, 10.697, 6.429], [9.336, 10.214, 3.673], [8.084, 4.03, 6.754], [7.829, 6.989, 0.458], [4.168, 5.892, 8.932], [0.816, 10.471, 5.563], [0.56, 2.373, 6.641]]}}, "run_times": ["melt and quench on the learned potential PET-MAD-S 1.6 (with VASP's single points, to correct its pressure), 6 runs (97 to 103 atoms): 3,568 to 6,726 s each on 4 vCPUs (AMD EPYC, Intel Xeon).", "r²SCAN+rVV10 relaxation in VASP, 6 runs (97 to 103 atoms): 281 to 824 s each on 16 vCPUs (AMD EPYC).", "r²SCAN response to a field in VASP, 4 runs (97 to 103 atoms): 1,480 to 1,674 s each on 16 vCPUs (AMD EPYC, Intel Xeon).", "r²SCAN response to a field in VASP (again, by damped steps, as the Born charges had missed their sum rule) (103 atoms): 1,852 s on 16 vCPUs (AMD EPYC).", "r²SCAN+rVV10 force constants in VASP, 4 runs (97 to 103 atoms): 469 to 859 s each on 16 vCPUs (AMD EPYC, Intel Xeon).", "r²SCAN+rVV10 elastic constants in VASP, 5 runs (97 to 103 atoms): 669 to 1,261 s each on 16 vCPUs (AMD EPYC, Intel Xeon).", "HSE06 levels in VASP, 4 runs (97 to 103 atoms): 132 to 169 s each on 16 vCPUs (AMD EPYC, Intel Xeon).", "r²SCAN optical spectrum in VASP, 4 runs (97 to 103 atoms): 477 to 687 s each on 16 vCPUs (AMD EPYC, Intel Xeon).", "r²SCAN+rVV10 elastic constants in VASP, with no result: 811 s on 16 vCPUs (AMD EPYC)."]}